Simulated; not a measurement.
{"formula": "YAl3", "space_group": "P6_3/mmc", "property": "an error bar on a formation energy", "method": {"name": "BEEF-vdW's ensemble, starting from the crystal as relaxed in r²SCAN", "program": "VASP 6.6.1", "settings": {"compare": "elements"}, "run_in": "BEEF-vdW", "as_run": ["Energies in BEEF-vdW, by VASP. Each spread is one standard deviation over its ensemble of functionals, with the structures and densities held.", "The crystal was relaxed again in BEEF-vdW, and its volume stayed as it was."], "by_quantity": ["formation energy: BEEF-vdW, with its ensemble's spread"], "in_general": "The crystal, its elements and competing phases are relaxed in BEEF-vdW, which has an ensemble of variants (Wellendorff et al., 2012). All variants are GGAs with the same dispersion, so their spread misses shared errors. Of our 124 nonmagnetic compounds, 65% had a measured enthalpy within one spread. BEEF-vdW's formation enthalpies averaged 0.18 eV per atom too shallow for insulators, 0.12 for carbides, nitrides and borides, and about right for intermetallics. VASP gives the energies, their parts, forces and stresses, and ASE makes the ensemble's members from the parts. Our own scripts step the structures to their minima, take differences between phases, and work out the members' spread and shares."}, "notes": ["Energies in BEEF-vdW, by VASP. Each spread is one standard deviation over its ensemble of functionals, with the structures and densities held.", "It wasn't set against any competing phase."], "structure": {"cell": {"a": 6.287, "c": 4.589}, "sites": [["Y", "2c", "1/3", "2/3", 0.25], ["Al", "6h", 0.8553, 0.7106, 0.25]], "relaxed_in": "r²SCAN", "starting_structure": "a calculated one from the Materials Project"}, "values": {"formation_energy_in_BEEF-vdW_in_eV_per_atom": -0.443, "spread_of_the_formation_energy_over_BEEF-vdW's_ensemble_in_eV_per_atom": 0.05}, "notes_on_the_results": {"notes": ["The crystal was relaxed again in BEEF-vdW, and its volume stayed as it was.", "Formation energy: −0.443 eV per atom, with a spread of 0.050, from hcp Y (space group P6_3/mmc) and fcc Al (space group Fm-3m)."], "on_the_method": {"uncertainty_of_the_calculation": {"formation energy": "0.05 eV per atom"}}}, "run_times": {"this_calculation": ["VASP, BEEF-vdW single point, 2 runs (8 atoms): 17 s (36 k-points, light settings) and 49 s (441 k-points) on 16 vCPUs.", "The learned potential PET-OMat, finite-difference Hessian to precondition DFT's relaxation, 2 runs (8 atoms): 11 s each on 4 vCPUs (AMD EPYC).", "VASP, BEEF-vdW relaxation, 2 runs (8 atoms, 4 steps): 1.8 min (175 k-points) and 1.8 min (441 k-points) on 16 vCPUs (AMD EPYC).", "VASP, BEEF-vdW single point with its error ensemble, 3 runs: from 16 s (1 atom, 19×19×19 k-mesh) to 55 s (8 atoms, 441 k-points) on 16 vCPUs, summing to 1.8 min.", "Together these used 1.7 vCPU-hours."]}}